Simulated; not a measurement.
{"formula": "GdCuW2O8", "space_group": "P-1", "property": "Bader charges", "method": {"name": "r²SCAN, with Bader's analysis of the density", "program": "our DFT code", "known_error": "In our tests on over 100 crystals, our DFT code's and VASP's mean charges of an element differed by 0.01 e in the median, and by about 0.3 e at most, in perchlorates, where our DFT code's match a calculation with all the electrons."}, "notes": ["Sites are numbered by element in the order of the structure's list, and are given only where an element's atoms differ by 0.05 e or more.", "A Bader charge is not an oxidation state: in a salt it's usually smaller, and in an alloy it also counts how the atoms share the space.", "Our own script averages the atoms' charges, and gives any maximum of the density on a bond between two like atoms of a non-metal or metalloid to those atoms.", "The values leave out spin–orbit coupling.", "The remaining notes are on the crystal's structure and ground state.", "r²SCAN binds monovalent Cu in oxides too weakly against divalent Cu and the metal, by about 0.1 eV for each Cu atom in our test against measurement. So it makes Cu₂O unstable against CuO and Cu, though the real one is stable.", "The gap in r²SCAN is typically 20 to 30% too narrow, by our tests.", "r²SCAN can choose the wrong magnetic order, or give one to a crystal that really has none."], "caution": "The crystal's structure or ground state is in some doubt; see the notes after the results.", "values": {"mean_charges_e": {"Gd": 2.29, "Cu": 0.86, "W": 3.04, "O": -1.15}, "charges_of_unlike_sites_e": {"W1": 3.0, "W2": 3.07, "O1": -1.11, "O2": -1.22, "O3": -1.1, "O4": -1.15, "O5": -1.04, "O6": -1.21, "O7": -1.14, "O8": -1.25}, "mean_basin_volumes_Å3": {"Gd": 14.2, "Cu": 12.9, "W": 9.1, "O": 13.2}}, "structure": {"cell": {"a": 7.018, "b": 7.282, "c": 7.394, "alpha": 114.45, "beta": 115.82, "gamma": 90.59}, "sites": [["Gd", "2i", 0.1767, 0.2849, 0.4512], ["Cu", "2i", 0.2735, 0.6835, 0.0588], ["W", "2i", 0.2521, 0.2957, 0.0189], ["W", "2i", 0.3524, 0.8926, 0.7055], ["O", "2i", 0.0304, 0.3072, 0.0822], ["O", "2i", 0.1363, 0.9845, 0.8017], ["O", "2i", 0.172, 0.3351, 0.7756], ["O", "2i", 0.1807, 0.6349, 0.558], ["O", "2i", 0.2868, 0.9821, 0.504], ["O", "2i", 0.3842, 0.1827, 0.2616], ["O", "2i", 0.4489, 0.5432, 0.2419], ["O", "2i", 0.4845, 0.8288, 0.0171]], "relaxed_in": "r²SCAN", "starting_structure": "a measured one from the Crystallography Open Database"}, "ground_state": {"method": "r²SCAN", "program": "our DFT code", "energy_above_hull_meV_per_atom": 21, "magnetic_order": "ferromagnetic", "kind_of_order_is_decided_in_this_method": false}, "notes_on_the_results": {"notes": ["The remaining notes are on the crystal's structure and ground state.", "The magnetic order is undecided, since the lowest states are too close to rank with confidence."]}, "run_times": {"this_property": ["Our DFT code, r²SCAN single point with Bader charges (24 atoms, 150 k-points, spin-polarised): 1.9 min on 16 vCPUs (AMD EPYC)."]}}